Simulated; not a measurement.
{"formula": "Ti3Zn2Ga4", "space_group": "C2/m", "property": "optical response and colour of a metal", "method": {"name": "r²SCAN", "program": "dft", "known_error": "In our tests on 21 metals, its reflectance near 633 nm missed the measured one by 4 percentage points in the median, but by 19 to 28 in copper, TiN and AuAl₂, and in an earlier test by 38 in VN."}, "notes": ["The spectrum is that of independent particles, without local fields or spin–orbit coupling. The free electrons' damping isn't calculated, but taken as 0.1 eV. The transitions between bands are smeared by 0.1 eV, and their lifetimes, which would smooth peaks and dips, are left out.", "A reflectance is a flat surface's at normal incidence, and the colour is that of its mirror reflection in daylight. They and ε are means over polarisations. The film is free-standing and has that mean ε, and the sunlight is AM1.5G. The sphere is far smaller than the wavelength, and a value for a range is a mean over photon energy. The dip is the lowest clear local minimum from 390 to 750 nm, and its place is only rough.", "The lowest plasmon is taken as the first energy at which ε₁ rises through zero with an ε₂ under 2, or under 5 if that zero is sharp. The strongest peak of energy loss can lie far higher. Over 8 eV ε₁ often grazes zero, so the plasmon can be many eV wide, and another zero could have counted. Its energy hasn't been tested against measurement."], "structure": {"cell": {"a": 9.419, "b": 4.196, "c": 7.855, "beta": 118.34}, "sites": [["Ti", "2a", 0, 0, 0], ["Ti", "4i", 0.3349, 0, 0.3316], ["Zn", "4i", 0.3875, 0, 0.7194], ["Ga", "4i", 0.0615, 0, 0.3924], ["Ga", "4i", 0.285, 0, 0.9473]], "relaxed_in": "r²SCAN", "starting_structure": "a calculated one from the Alexandria database"}, "values": {"unscreened_plasma_energy_of_free_electrons_eV": 3.07, "least_unscreened_plasma_energy_over_polarisations_eV": 1.85, "polarisation_of_plasmon_and_onset": "in the direction in which the crystal conducts best", "lowest_plasmon_eV": 15.47, "interband_onset_eV": null, "reflectance_percent": {"450 nm": 43, "550 nm": 43, "633 nm": 45, "650 nm": 46}, "permittivity_at_633_nm": {"ε1": 5.8, "ε2": 16}, "dip_in_reflectance": {"wavelength_nm": 470, "reflectance_percent": 42}, "interband_ε2": {"0.5 eV": 40, "0.75 eV": 33, "1 eV": 28, "1.25 eV": 25, "1.5 eV": 20, "2 eV": 15, "3 eV": 15, "5 eV": 19}, "colour_CIELAB": {"L*": 72, "a*": 1, "b*": 1, "C*": 2}, "sunlight_absorbed_by_an_opaque_piece_percent": 49, "daylight_through_a_10_nm_film_percent": 30, "width_of_hyperbolic_range_eV": 0.0, "absorption_of_a_small_sphere_in_water_um2_per_um3": {"400 to 700 nm": 11, "700 to 1350 nm": 5.9}, "mean_interband_ε2_from_800_to_2500_nm": 29}, "ground_state": {"method": "r²SCAN", "program": "dft", "energy_above_hull_meV_per_atom": 66, "magnetic_order": "none"}, "notes_on_the_results": {"notes": ["The free electrons' plasma energy is 3.07 eV (4.6 at 51° from a, 2.0 along b and 1.8 at 22° from c). The plasmon is given for light polarised in the direction in which the crystal conducts best. That polarisation's ε₁ first rises through zero at 1.07 eV, but with an ε₂ of 18 that is too damped to count as a plasmon. The lowest zero that is sharp, or has little loss, is the plasmon at 15.47 eV.", "Up to 8 eV, the mean ε₂ of the transitions between bands has local peaks of 23 at 3.7 eV and 22 at 4.8 eV. For light polarised in the direction in which the crystal conducts best, the ε₂ of the transitions between bands is already over 1 at 0.3 eV, the lowest energy that is looked at, so no onset is given. A clear window, in which it stays under 1 just above the plasmon, is looked for only where the plasmon lies under 5 eV.", "At 633 nm, depending on the polarisation, the reflectance runs from 43 to 48%, a contrast of 5 points.", "The absorption of a small sphere of it in water has no strong, clear peak between 0.5 and 5 eV, but rises to 28 μm² per μm³ by 5 eV. The sphere's plasmon needs ε₁ near −3.5 and a small ε₂.", "From 3.73 eV to 4.78 eV, ε₁ is negative for one polarisation and positive for another, and that is the widest of several such stretches. But to count as hyperbolic it has to be larger in size than ε₂ in both, and no such range is 0.05 eV wide. Within that stretch it comes nearest at 4.24 eV, where ε is −3.3 + 17i along b and 10 + 13i at 52° from a."]}, "run_times": {"this_property": ["r²SCAN single point with independent-particle optics (9 atoms, 450 k-points, 114 bands, k·p interpolation between the k-points): 3.5 min on 4 vCPUs (Intel Xeon)."]}}